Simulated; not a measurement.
{"formula": "LaRh2P2", "space_group": "P4/nmm", "property": "phonon-limited electrical resistivity", "method": {"name": "Harmonic phonons and their coupling to the electrons by linear response in r²SCAN, without spin–orbit coupling, and then the Boltzmann equation, whose result our own script scales to the converged plasma energy", "program": "dft", "known_error": "In our tests it gave 0.35 to 1.6 times the measured resistivities of 37 compounds, and typically 0.85 times."}, "notes": ["The mesh of phonons stands for a supercell 12 Å wide. The electrons' smearing of 0.4 eV, with which the phonons were calculated, can hide a weak charge-density wave. For the sums over the Fermi surface, the phonons and their coupling were interpolated onto a much denser mesh.", "The resistivity that is given without an axis is the inverse of the conductivity's mean over directions, the mean free path is a mean too, and the plasma energy a root mean square.", "In our tests on 20 superconductors, λ in r²SCAN was typically 1.5 times the value inferred from experiment."], "caution": "Some of these results are doubtful; see the notes after them.", "structure": {"origin_choice": 2, "cell": {"a": 4.201, "c": 9.608}, "sites": [["La", "2c", 0.25, 0.25, 0.2581], ["Rh", "2a", 0.75, 0.25, 0], ["Rh", "2c", 0.25, 0.25, 0.6093], ["P", "2b", 0.75, 0.25, 0.5], ["P", "2c", 0.25, 0.25, 0.8632]], "relaxed_in": "r²SCAN", "starting_structure": "a calculated one from the Materials Project"}, "values": {"resistivity_300K_microohm_cm": 57, "resistivity_by_axis_300K_microohm_cm": {"a": 44, "c": 130}, "resistivity_rise_300K_percent_per_K": 0.38, "resistivity_77K_microohm_cm": 7.3, "resistivity_of_8nm_wire_along_best_of_three_axes_300K_microohm_cm": 62, "current_weighted_mean_free_path_300K_nm": 3.8, "drude_lifetime_300K_fs": 8.0, "electronic_thermal_conductivity_by_wiedemann_franz_300K_W_per_m_K": 13, "plasma_energy_eV": 3.3, "plasma_energy_by_axis_eV": {"a": 3.7, "c": 2.1}, "root_mean_square_fermi_speed_1e6_m_per_s": 0.38, "states_of_both_spins_at_fermi_level_per_eV_per_atom": 0.5, "electron_phonon_coupling_lambda": 0.48, "transport_electron_phonon_coupling": 0.52, "phonon_energy_below_which_half_of_the_transport_coupling_lies_meV": 18, "phonon_energy_below_which_half_of_the_resistivity_at_77K_lies_meV": 15}, "ground_state": {"method": "r²SCAN", "program": "dft", "energy_above_hull_meV_per_atom": 2, "magnetic_order": "none"}, "notes_on_the_results": {"notes": ["In μΩ cm, the resistivity is 1207 times the transport coupling, λ_tr, over the square of the plasma energy in eV, times 0.93 for how fully 300 K excites the phonons, and times 1.06 for the rest: the current favours the states that scatter least, and the bands change within kT of the Fermi level. The rise with temperature and the value at 77 K are by Ziman's formula, which at 77 K lay 10 to 80% above the full Boltzmann equation in our tests.", "The wire is a square one along a, the best of three directions at right angles, whose walls scatter every electron diffusely. Wires in other directions may differ: in our two tests on cubic metals, they gave up to 7% more in NiAl, and about twice as much in ReO₃.", "The mean free path isn't scaled to the converged plasma energy, and its convergence with the mesh for the Fermi surface wasn't checked. With an eighth of the points on the mesh for the Fermi surface, the resistivity comes out 1% lower, and the wire's differs by 1%. The full mesh's density of states is within 3% of the converged one. The phonons' own mesh wasn't refined. At q = (0, 0, 0.5), q = (0.5, 0, 0.5) and q = (0.5, 0.5, 0.5) in the reciprocal axes of the cell that is given, where a distortion would double the primitive cell, the phonons are merely interpolated, so an instability there could be missed."]}, "run_times": {"this_property": ["r²SCAN single point, 2 runs (10 atoms): 8 s (64 k-points) and 17 s (576 k-points) on 4 vCPUs (AMD EPYC).", "r²SCAN relaxation (10 atoms, 256 k-points, 3 steps): 7 s on 16 vCPUs (AMD EPYC).", "r²SCAN DFPT electron–phonon coupling with its ground state, Boltzmann resistivity and Eliashberg equations (10 atoms, 216 k-points, 8-point q-mesh, 4,096-point fine k- and q-mesh): 24 min on 60 vCPUs (Intel Xeon).", "Together these used 24 vCPU-hours."]}}